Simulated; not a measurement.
{"formula": "CuZnSeS", "space_group": "R3m", "property": "plasma frequency and Fermi velocity", "method": {"name": "r²SCAN", "program": "The DFT code and BoltzTraP2 26.3.1", "known_error": "In our tests on 28 metals, its plasma frequencies missed the measured ones by 13% in the median and were mostly too high, most of all in the magnets Fe and FeSn, at 1.7 and 2.6 times the measured."}, "notes": ["BoltzTraP2 interpolated the bands from 290 irreducible k-points. The sums over the Fermi surface are at 300 K, without spin–orbit coupling. The plasma frequency is Drude's, unscreened. All electrons are taken to have one mean free path λ, which isn't calculated. Correlations that make electrons heavier are left out."], "values": {"plasma_frequency_eV": 3.67, "rms_fermi_velocity_1e5_m_per_s": 4.38, "resistivity_times_mean_free_path_1e-16_ohm_m2": 16.7, "lowest_plasma_frequency_eV": 3.27, "highest_plasma_frequency_eV": 3.86, "resistivity_times_mean_free_path_along_best_axis_1e-16_ohm_m2": 15.2, "resistivity_times_mean_free_path_along_worst_axis_1e-16_ohm_m2": 20.8}, "structure": {"cell": {"a": 3.815, "c": 18.866}, "sites": [["Cu", "3a", 0, 0, 0], ["Zn", "3a", 0, 0, 0.487], ["Se", "3a", 0, 0, 0.8715], ["S", "3a", 0, 0, 0.3651]], "relaxed_in": "r²SCAN", "starting_structure": "a calculated one from the Alexandria database"}, "ground_state": {"method": "r²SCAN", "program": "dft", "energy_above_hull_meV_per_atom": 82, "magnetic_order": "none"}, "notes_on_the_results": {"notes": ["The plasma frequency is 3.86 eV in the ab plane and 3.27 along c, with a root mean square of 3.67. On their own k-mesh, these sums have 0.53 states per eV and atom at the Fermi level.", "The resistivity times λ is 15.2 × 10⁻¹⁶ Ω m² in the ab plane and 20.8 along c, with a harmonic mean of 16.7."]}, "run_times": {"this_property": ["r²SCAN single point with band energies, 3 runs (4 atoms, 500 k-points): from 23 s (bands at 98 k-points) to 28 s (bands at 320 k-points) on 4 vCPUs (Intel Xeon), summing to 79 s.", "BoltzTraP2, band interpolation and Boltzmann transport, 2 runs (4 atoms, 5 bands): 6 s (98 irreducible k-points) and 6 s (290 irreducible k-points) on 4 vCPUs (AMD EPYC).", "Together these used 6.1 vCPU-minutes."]}}